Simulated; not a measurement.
{"fragment": "H2O2", "formula": "H2O2", "covered_by": "Cl*, 10 in the cell, or 8.9 a nm²", "face": "Mo(110)", "about": "Part of a network of reactions for the thermal atomic layer deposition of Mo on itself. The slab was cut from the crystal at rev-vdW-DF2's lattice (a = 3.149 Å), and is 6.7 Å thick, with its lowest 50% of atoms held. In rev-vdW-DF2's tests of this slab with Cl, CO and an adatom, a finer k-mesh than the energies' moved an energy of adsorption by up to 0.03 eV (1.5%), a wider cell (where the site was the same) by 0.02 eV (0.8%), and more held layers by 0.02 eV (0.9%), where the percentages are of those energies' mean size. ", "method": "Plane-wave PAW DFT in our DFT code. rev-vdW-DF2 made the structures and vibrations, from starts that learned potentials proposed, and r²SCAN+rVV10, optB88-vdW and RPBE are single points on those structures. optB88-vdW is close kin to rev-vdW-DF2, so their agreement shows little. RPBE has no dispersion, so it binds large fragments too weakly, to the slab and to each other. A star marks what is adsorbed. Energies are electronic, with no zero-point energy unless they say so. PET-MAD ran with D3 dispersion. The slab is Mo64, with its lowest 32 atoms held, in a cell of 1.12 nm² by 25 Å, with a dipole correction. Its k-mesh is 2×2 shifted for structures and 3×3 for energies, which are extrapolated from a Gaussian smearing of 0.2 eV. Each energy had a search for lower electronic states. rev-vdW-DF2's also tested for a magnet, and the other methods have spin only where it found one. In a bond or a structure the slab's atoms are marked (s) and the layer's (l), and z is from the slab's highest atom under the layer alone. Atoms count as bonded within 1.22 times the sum of their covalent radii plus 0.1 Å, and hollows of different stacking aren't told apart. Wavenumbers are with the slab held still, so by the reduced mass the stretch of a bond to one of its atoms is too low, by up to about half where that atom is much the lighter. The layer is held still too, so the stretch of a heavy atom's bond to one of its light atoms can be several times too low. The layer's copies are spectators, and whatever the equation names is added to them. Every structure has that same count, which stay whole on the slab but are arranged anew, and its energy is taken against the layer alone, as its own search arranged it, which needn't be the lowest way. What is added can squeeze the spectators into the rest of a small cell, which can cost more than on a wide face at this coverage. Only a metal atom that is added, bare or in a complex, may bond to spectators, and not if one of its ligands is their like. Any other bond to one counts as another species, and so as another step. Whether such a layer would form, or last at a process's temperature, isn't tested here.", "the_layer_alone_in_rev-vdW-DF2": {"copies_by_their_bonds": {"Cl to 3 Mo": 10}}, "known_errors": ["Against 9 binding energies of H, O and small molecules on Ru, Rh and Ir, derived from measurements, the mean absolute error was 0.33 eV (29% of the mean size) in rev-vdW-DF2, 0.49 (43%) in r²SCAN+rVV10, 0.33 (29%) in optB88-vdW and 0.29 (25%) in RPBE. In rev-vdW-DF2, all of them were too strong. RPBE's error is mostly that of NH₃ and two alkanes, which it binds too weakly or not at all. In rev-vdW-DF2, 7 differences between them of over 0.2 eV (0.61 on average) were 25% off, and 100% had the right sign. So rev-vdW-DF2 missed our pass mark (0.2 eV and 25%, with differences under 50% off and 85% right in sign). Trends between faces are barely tested. No measured case had a halogen, a precursor or a large ligand, or was on Mo or a compound.", "That check is of clean faces. Among spectators only two values were checked, water's binding among O on Ru and CO's barrier to burning among O on Rh (with 0.44 of a layer, against the measured 0.5), and the mean absolute error was 0.18 eV (20% of the mean size) in rev-vdW-DF2, 0.33 (37%) in r²SCAN+rVV10, 0.18 (21%) in optB88-vdW and 0.27 (30%) in RPBE. These are too few for a pass.", "A lower arrangement may exist. A fragment that is no step's reactant has seldom had such a start.", "Of 161 random states and tops on covered faces, a search twice as long from another seed found one lower by over 0.1 eV for 29 (18%), by 1.12 eV at most, and only a higher one for 25. It found one for 1 of the 2 that had none.", "In 14 random cases with no spin in the narrower cells, VASP's r²SCAN+rVV10 gave the saddles' heights over their two ends within 0.008 eV of this program's on average (1.0% of their mean size), and 0.04 eV at worst."], "search": "The learned potential PET-MAD relaxed 72 starts, and then 32 changes to the lowest. Some were set aside, as it broke up (16 starts). Another learned potential relaxed the lowest again. DFT relaxed 5 of the proposed structures.", "reaction": "H2O2(g) → H2O2*", "its_energy_eV": {"covered": {"rev-vdW-DF2": -0.2, "r²SCAN+rVV10": -0.27, "optB88-vdW": -0.26, "RPBE": 0.13, "range": "0.40 eV, 186% of their mean size (0.07 eV without RPBE)", "signs": "differ, but only by RPBE's"}}, "in_rev-vdW-DF2": {"bonded": "it lies clear of the slab", "bonds_to_the_slab_Å": "none, and the nearest contact is 4.21 Å", "own_bonds_Å": {"O1–H2": 0.98, "O1–O3": 1.47, "O3–H4": 0.98}, "bader_charge_e": -0.02, "bader_charges_e": {"O1": -0.56, "H2": 0.55, "O3": -0.55, "H4": 0.54}, "work_function_eV": {"the_layer_alone": 4.63, "with_it": 4.79}, "wavenumbers_cm-1": "32 47 59 69 82 112 401 884 1287 1364 3555 3599", "to_the_nearest_spectators_Å": ["H4–Cl(l) 2.56", "O1–Cl(l) 3.19", "O1–Cl(l) 3.22"], "structure_Å": "O1 0.00 0.00 3.69; H2 -0.57 -0.70 4.06; O3 -0.38 1.13 4.55; H4 -0.93 1.65 3.92; Cl(l) -1.90 2.45 1.69; Cl(l) 1.51 1.99 1.69; Cl(l) -0.15 -2.55 1.75"}, "notes": ["On the clean face it relaxed to 2 OH*."], "doubts": ["Some of these results are doubtful; see the notes after them."], "notes_on_the_results": {"doubts": ["In rev-vdW-DF2 1 of 5 starts of H2O2* didn't stay as they were. The lowest of those became H2O* + O*, 3.04 eV below the given state, which may be short-lived."]}, "run_times": ["a search for a fragment's layers with the learned potential PET-MAD (80 atoms): 1,005 s on 16 vCPUs (AMD EPYC).", "anneals by molecular dynamics, and relaxations with a learned potential, and not DFT (74 atoms): 76 s on one shared H100.", "relaxations with a learned potential, and not DFT, 2 runs (74 to 78 atoms): 1 to 2 s each on one shared H100.", "rev-vdW-DF2 relaxation of a slab in our DFT code, 10 runs (74 to 78 atoms): 46 to 517 s each on 16 vCPUs (AMD EPYC, Intel Xeon).", "rev-vdW-DF2 single point on a slab in our DFT code, with a search for lower electronic states, 4 runs (74 to 78 atoms): 24 to 526 s each on 16 vCPUs (AMD EPYC).", "a search for a fragment's poses with the learned potential PET-MAD (68 atoms): 184 s on 16 vCPUs (AMD EPYC).", "a search for a fragment's poses among spectators with the learned potential PET-MAD (78 atoms): 428 s on 16 vCPUs (Intel Xeon).", "r²SCAN+rVV10 single point on a slab in our DFT code, with a search for lower electronic states, 2 runs (74 to 78 atoms): 152 to 520 s each on 16 vCPUs (AMD EPYC, Intel Xeon).", "optB88-vdW single point on a slab in our DFT code, with a search for lower electronic states, 2 runs (74 to 78 atoms): 42 to 126 s each on 16 vCPUs (AMD EPYC, Intel Xeon).", "RPBE single point on a slab in our DFT code, with a search for lower electronic states, 2 runs (74 to 78 atoms): 41 to 123 s each on 16 vCPUs (AMD EPYC, Intel Xeon).", "rev-vdW-DF2 force constants of an adsorbate by finite differences in our DFT code (78 atoms): 732 s on 16 vCPUs (Intel Xeon)."]}